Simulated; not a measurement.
{"formula": "SiH2", "space_group": "P2_1/m", "property": "lattice thermal conductivity", "of": {"temperature_K": 600}, "method": {"name": "the phonons' Boltzmann equation with three-phonon, four-phonon and isotope scattering, and wave-like tunnelling between branches, on forces from r²SCAN+rVV10", "program": "The DFT code, phono3py 4.13 and FourPhonon 1.3, with our own scripts for the force constants", "known_error": "In our tests near 300 K, some in PBEsol, crystals that were too anharmonic for this method or had imaginary modes came out at 0.3 to 4 times the measured value."}, "notes": ["An element's sites are numbered in the order in which the structure lists them.", "Wavevectors q are in the reciprocal axes of the conventional cell.", "The remaining notes are on the crystal's structure and ground state.", "In a crystal of molecules, the gap in r²SCAN+rVV10 was typically 35 to 45% narrower than by G₀W₀ in our tests."], "caution": "Some of these results are doubtful; see the notes after them.", "structure": {"cell": {"a": 4.654, "b": 12.96, "c": 6.692, "beta": 97.44}, "sites": [["Si", "2e", 0.0597, 0.25, 0.4308], ["Si", "4f", 0.1869, 0.6032, 0.7085], ["Si", "4f", 0.4555, 0.6591, 1.0117], ["H", "2e", 0.1004, 0.25, 0.6554], ["H", "2e", 0.3562, 0.25, 0.3669], ["H", "4f", -0.0191, 0.5185, 0.7385], ["H", "4f", 0.2395, 0.1221, 0.9792], ["H", "4f", 0.3383, 0.6179, 0.1926], ["H", "4f", 0.391, 0.5654, 0.5712]], "relaxed_in": "r²SCAN+rVV10", "starting_structure": "a calculated one from the Materials Project"}, "values": {"conductivity_W_per_m_K": null}, "ground_state": {"method": "r²SCAN+rVV10", "program": "dft", "energy_above_hull_meV_per_atom": 51, "magnetic_order": "none"}, "notes_on_the_results": {"notes": ["The conductivity isn't settled, since at 600 K the calculated widths of its phonons are on average 71.7% of their frequencies, counting none as over 100%, and we trust this perturbation theory only up to 8%. Without four-phonon scattering, whose calculated rates are unsure once they are so high, the mean width would be 8.7%. The fitted force constants give no imaginary phonon.", "Much of the heat would pass by tunnelling between modes, which this method overestimates in a crystal of weakly bound layers, chains or molecules. The solution itself came to 3.46 W/(m K), as a mean over directions. That and the figures below may be far off, and count as no values. In our tests, crystals that were too anharmonic mostly came out at 0.4 to 0.9 times their measured conductivities, but CuI at 4 times. The force constants were fitted to the forces in 70 randomly displaced supercells, with Born charges found by perturbation theory with r²SCAN.", "By direction, the solution came to 4.98 W/(m K) along a, 2.04 along b and 3.83 along c, and its principal values are 2.04, 2.22 and 6.11. The lowest lies along b. The lowest isn't settled, since much of it is tunnelling between modes, which this method overestimates across weakly bound layers or chains. The middle principal value, 2.22, may be too high, since 99% of it is tunnelling between modes, which this method overestimates across weakly bound chains or molecules.", "The heat capacity is 2.22 MJ/(m³ K). In displacements as large as classical thermal motion's, the cubic forces are 26% of the harmonic ones. The strongest bonds set that figure, which says little of a loosely held atom. Over all the modes, most of which carry little heat, the phonons' widths are on average 71.7% of their frequencies, and would be 8.7% without four-phonon scattering. Four-phonon collisions make 74% of the scattering of those that carry the heat.", "Half of the heat is carried by phonons below 35 cm⁻¹, and nine tenths below 192, in a spectrum that reaches 2220 and whose widest gap runs from 926 to 2141. Half is carried by free paths of over 0.30 nm, in modes that hold 0.57% of the heat capacity. Half is carried by phonons that are faster than 1.8 km/s, and half by those that live longer than 0.17 ps. These medians follow whichever modes still carry the heat, so more scattering can raise them.", "By frequency, in steps of 50 cm⁻¹ from zero, the shares of the heat are 65, 23, 2, 1, 2, 0, 0, 1 and 1%, with 5% above 450. By branch, counted from the lowest at each wavevector, the first 6 carry 33, 20, 10, 7, 3 and 4%, and the other 84 together 24%.", "These are the 8 modes with the largest shares of the heat on this mesh of 189 wavevectors, each with its number of equivalent wavevectors, its frequency, speed and lifetime, and their joint share: branch 1 at q = (0, 0, 1/7), ×2, 14 cm⁻¹, 2.1 km/s, 1.9 ps, 8.4%; branch 1 at q = (0, 1/3, 0), ×2, 18 cm⁻¹, 2.0 km/s, 1.0 ps, 6.1%; branch 1 at q = (0, 1/3, 1/7), ×4, 21 cm⁻¹, 1.7 km/s, 0.74 ps, 4.8%; branch 2 at q = (0, 0, 1/7), ×2, 16 cm⁻¹, 2.1 km/s, 0.92 ps, 4.3%; branch 3 at q = (0, 0, 1/7), ×2, 25 cm⁻¹, 3.3 km/s, 0.33 ps, 3.8%; branch 1 at q = (1/9, 1/3, −1/7), ×4, 25 cm⁻¹, 1.8 km/s, 0.45 ps, 3.1%; branch 2 at q = (1/9, 1/3, −1/7), ×4, 29 cm⁻¹, 2.0 km/s, 0.36 ps, 2.9%; branch 2 at q = (0, 1/3, 1/7), ×4, 24 cm⁻¹, 2.0 km/s, 0.29 ps, 2.5%. The modes nearest Γ also stand for the longer waves that the mesh misses, so their shares, and those of the lowest frequencies, depend on the mesh. The four-phonon rates are sampled at random, so the lifetime and share of a mode that is scattered mostly that way can be far off.", "It would be 5% higher without four-phonon scattering, the same with one isotope of each element, and the same by relaxation times. Tunnelling between modes gives 100% of it, or 3.4 W/(m K), which is left out of the shares of the heat above. In grains of 100 nm, whose walls scatter every phonon, it is 3.46 W/(m K), or 100% as much. That includes 3.4 W/(m K) of tunnelling, which was calculated again with the walls' scattering added to the modes' widths. Of the heat in those grains, tunnelling aside, half is carried below 36 cm⁻¹ and nine tenths below 193, and the lowest three branches carry 63%. Tunnelling isn't calculated again for the mean values without four-phonon scattering and with one isotope of each element, but is held at 3.4 W/(m K).", "By the fitted force constants, the lowest optical mode at Γ is 34 cm⁻¹, with 79% of its kinetic energy on Si (55% on Si3 and 21% on Si2) and 21% on H (10% on H5); and the lowest mode of the waves that double the cell, at q = (0, 1/2, 0), is 26 cm⁻¹, with 93% of its kinetic energy on Si (38% on Si2 and 37% on Si3). Under 40 cm⁻¹ the fit can be off by tens of cm⁻¹, and can hide a weak instability. A mode can be low because its atoms are heavy, so these shares needn't show which atom is held most loosely.", "At 600 K its phonons are strongly damped. Heat then also shifts their frequencies, which is left out, and can change the value by a third or more. The widths and the four-phonon share may be too high, and the conductivity too low, since the crystal has stiff bonds, with phonons up to 2220 cm⁻¹, and where such bonds swing, as in a molecular ion, this method can overstate four-phonon scattering. Hydrogen's zero-point motion is large, and its effect on the force constants is left out. In our test, r²SCAN gave LiH 1.5 times its measured conductivity, and NaH 3 times a pressed pellet's.", "In its harmonic spectrum, by frozen waves, a mode at Γ or on the zone's boundary is too soft, beside the calculation's noise, to be sure of its frequency or that it's real."]}, "run_times": {"this_property": ["Drawing of randomly displaced supercells: 3 s on 4 vCPUs (AMD EPYC).", "r²SCAN+rVV10 single point, 74 runs: from 4 s (90 atoms, 8 k-points) to 43 s (150 atoms, 2×2×2 k-mesh) on 16 vCPUs, summing to 21 min.", "r²SCAN DFPT permittivity and Born charges with their ground state (30 atoms, 24 k-points, further k-points of its own for the field's response): 14 s on 16 vCPUs (AMD EPYC).", "phono3py and FourPhonon, phonon Boltzmann transport with three-phonon scattering and randomly sampled four-phonon processes, after a fit of force constants to given forces (30 atoms, 189 three-phonon q-points): 10 min on 16 vCPUs (Intel Xeon).", "Together these used 8.5 vCPU-hours."]}}